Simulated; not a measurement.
{"material": "amorphous La₀.₆Ta₀.₄O₁.₉ on monolayer MoS₂", "family": "amorphous insulators on monolayer channels", "design": {"channel": "MoS2", "host": "La", "guest": "Ta", "share": 0.4, "nitrogen": 0}, "what": "one cell of amorphous La₀.₆Ta₀.₄O₁.₉", "formula": "La19Ta13O61", "method": "Quenched from the melt with the learned potential PET-MAD, which also gave the vibrations, and relaxed with its cell in r²SCAN (our DFT code). The gap with vibrations is from one snapshot, so its difference from the gap at rest is noisy. A gap is at Γ. It passes over one filled level for every 20 anions, and up to as many empty ones that are spread over fewer than ten atoms. The optical permittivity is from r²SCAN in VASP.", "check_against_measurements": {"summary": "This method failed its check, against 20 barriers for holes by photoemission on MoS₂ and WS₂ of one or more layers. A change of insulator was 1.31 eV off (root mean square), where 0.5 was allowed and predicting no change gives 1.28. The values were 1.0 eV off, and the worst, one each of TiO₂ and ZnO, 2.5 eV. Three changes of channel on silica were 0.95 eV off, against 0.57. Six conduction edges by internal photoemission were from 0.4 eV too low to 1.4 eV too high. These figures are from before hydrogen was tethered to the anions in the melt. The channel's gap, which the barrier for electrons subtracts, is unchecked, as are the density, the permittivity and the bonds.", "properties": {}}, "caveats": ["By our own rule, a cell is partly crystallised if its cations' strongest Bragg peak is over half a perfect crystal's. Glassy ones have 0.15 to 0.4 of it, and some lie between.", "The hybrid's gaps of these glasses can miss those of real films by about 2 eV either way. Silica's is 9.9 eV against a measured 8.9 (Afanas'ev and Stesmans, 2000)."], "quench_ps": 13.8, "partly_crystallised": true, "density_g_cm3": 7.212, "optical_permittivity_zz": 4.21, "gap_ev": {"r2scan": 4.192, "hse06": 5.291, "dielectric_dependent_pbe0": 5.942, "dielectric_dependent_pbe0_with_vibrations": 5.931}, "cations": {"La": {"anions_around": 7.579, "median_bond_angstrom": 2.51}, "Ta": {"anions_around": 5.692, "median_bond_angstrom": 1.957}}, "largest_force_left_ev_angstrom": 0.07, "structure_from_learned_potential": {"lattice_angstrom": [[11.128, 0.0, 0.0], [0.0, 11.128, 0.0], [0.0, 0.0, 11.128]], "sites_fractional": [["O", 0.3263, 0.7465, 0.6338], ["O", 0.7096, 0.5557, 0.4177], ["O", 0.0411, 0.4134, 0.6033], ["La", 0.9366, 0.3391, 0.7759], ["O", 0.6023, 0.1812, 0.6565], ["La", 0.4567, 0.0904, 0.1862], ["Ta", 0.1797, 0.0225, 0.244], ["La", 0.4279, 0.1782, 0.5121], ["O", 0.4372, 0.9728, 0.5922], ["O", 0.5338, 0.4025, 0.528], ["O", 0.8725, 0.7325, 0.6257], ["O", 0.625, 0.053, 0.4565], ["O", 0.2271, 0.0482, 0.8138], ["La", 0.472, 0.0216, 0.8006], ["Ta", 0.7392, 0.643, 0.5652], ["O", 0.7437, 0.5154, 0.6677], ["O", 0.4486, 0.5541, 0.7347], ["O", 0.7475, 0.2853, 0.8579], ["O", 0.1012, 0.8309, 0.2737], ["La", 0.2662, 0.894, 0.4934], ["La", 0.4903, 0.5302, 0.0726], ["O", 0.6667, 0.0132, 0.9075], ["O", 0.3643, 0.3715, 0.0708], ["O", 0.0888, 0.9293, 0.6292], ["O", 0.2468, 0.583, 0.1935], ["O", 0.5961, 0.7204, 0.6105], ["O", 0.9911, 0.9301, 0.8723], ["Ta", 0.7536, 0.115, 0.6], ["O", 0.4784, 0.7478, 0.1082], ["O", 0.2181, 0.6842, 0.432], ["La", 0.7651, 0.0995, 0.2581], ["O", 0.0045, 0.6303, 0.149], ["O", 0.6589, 0.5161, 0.9231], ["O", 0.1199, 0.3475, 0.0826], ["O", 0.4745, 0.8063, 0.4166], ["Ta", 0.5839, 0.895, 0.5149], ["Ta", 0.3491, 0.8313, 0.0336], ["O", 0.8112, 0.7313, 0.9764], ["O", 0.0329, 0.1952, 0.9197], ["O", 0.0949, 0.0371, 0.3922], ["Ta", 0.342, 0.6717, 0.7884], ["O", 0.3544, 0.2627, 0.7028], ["O", 0.4805, 0.2774, 0.3265], ["O", 0.3448, 0.6173, 0.9565], ["Ta", 0.6788, 0.1728, 0.9638], ["La", 0.8827, 0.4781, 0.281], ["Ta", 0.2123, 0.3447, 0.6504], ["O", 0.4066, 0.8185, 0.8586], ["O", 0.3016, 0.9133, 0.1857], ["Ta", 0.1214, 0.648, 0.2884], ["La", 0.9371, 0.872, 0.4259], ["Ta", 0.9743, 0.247, 0.079], ["O", 0.0918, 0.4759, 0.3353], ["La", 0.2573, 0.2336, 0.9461], ["La", 0.4203, 0.6101, 0.5057], ["La", 0.804, 0.8694, 0.8031], ["O", 0.9367, 0.5325, 0.8854], ["O", 0.0829, 0.193, 0.673], ["La", 0.5822, 0.3796, 0.7475], ["O", 0.0557, 0.0469, 0.1318], ["La", 0.9861, 0.8486, 0.0786], ["Ta", 0.5902, 0.4011, 0.3706], ["O", 0.8275, 0.2655, 0.5954], ["Ta", 0.0712, 0.0347, 0.7586], ["La", 0.2584, 0.3686, 0.2547], ["La", 0.0114, 0.2278, 0.4659], ["La", 0.0825, 0.6155, 0.5967], ["O", 0.4997, 0.522, 0.2934], ["O", 0.3952, 0.9967, 0.9994], ["O", 0.7373, 0.5728, 0.1526], ["O", 0.8355, 0.1386, 0.0542], ["La", 0.1407, 0.5536, 0.9854], ["O", 0.8714, 0.0596, 0.7148], ["O", 0.1874, 0.7848, 0.0166], ["Ta", 0.8031, 0.5608, 0.9906], ["O", 0.3314, 0.0514, 0.3691], ["O", 0.6243, 0.2057, 0.1207], ["O", 0.97, 0.6587, 0.4022], ["O", 0.6108, 0.9654, 0.2176], ["La", 0.6575, 0.7747, 0.2348], ["O", 0.7236, 0.8136, 0.4418], ["O", 0.1693, 0.3828, 0.8172], ["O", 0.7345, 0.3251, 0.3318], ["O", 0.961, 0.2457, 0.2527], ["O", 0.2503, 0.1649, 0.1775], ["O", 0.2636, 0.4939, 0.5938], ["O", 0.6697, 0.9465, 0.6617], ["O", 0.1746, 0.6406, 0.7901], ["O", 0.8465, 0.891, 0.2363], ["O", 0.5198, 0.211, 0.9005], ["O", 0.2264, 0.2739, 0.4858], ["O", 0.8537, 0.0719, 0.461], ["O", 0.8789, 0.3905, 0.0641]]}, "structure_after_r2scan": {"lattice_angstrom": [[11.246, 0.008, -0.03], [0.008, 10.665, -0.02], [-0.03, -0.02, 11.455]], "sites_fractional": [["O", 0.3208, 0.7484, 0.6381], ["O", 0.7149, 0.5567, 0.4117], ["O", 0.048, 0.4173, 0.6111], ["La", 0.9435, 0.3348, 0.7788], ["O", 0.6069, 0.1872, 0.6541], ["La", 0.4559, 0.091, 0.1804], ["Ta", 0.1837, 0.0171, 0.2492], ["La", 0.4331, 0.1881, 0.5071], ["O", 0.4378, 0.9802, 0.5904], ["O", 0.5335, 0.41, 0.5184], ["O", 0.8734, 0.7359, 0.6184], ["O", 0.6267, 0.0591, 0.4608], ["O", 0.2198, 0.0347, 0.8081], ["La", 0.4721, 0.0335, 0.7952], ["Ta", 0.7417, 0.6442, 0.5578], ["O", 0.7475, 0.5164, 0.6632], ["O", 0.4536, 0.5547, 0.7452], ["O", 0.7578, 0.2821, 0.8606], ["O", 0.1047, 0.8368, 0.2696], ["La", 0.2636, 0.9027, 0.5009], ["La", 0.4919, 0.5272, 0.0641], ["O", 0.6635, 0.0089, 0.9044], ["O", 0.3566, 0.3725, 0.0658], ["O", 0.0854, 0.9074, 0.6262], ["O", 0.2458, 0.5872, 0.1971], ["O", 0.5954, 0.7164, 0.6037], ["O", 0.9865, 0.9174, 0.8667], ["Ta", 0.7566, 0.1161, 0.5985], ["O", 0.48, 0.752, 0.1004], ["O", 0.2146, 0.6882, 0.4341], ["La", 0.7608, 0.1032, 0.2606], ["O", 0.0069, 0.6315, 0.1529], ["O", 0.6617, 0.5158, 0.9243], ["O", 0.1143, 0.3441, 0.0851], ["O", 0.4724, 0.8067, 0.4207], ["Ta", 0.5821, 0.8962, 0.5176], ["Ta", 0.3456, 0.8311, 0.027], ["O", 0.8149, 0.733, 0.9775], ["O", 0.0289, 0.1865, 0.925], ["O", 0.0969, 0.0412, 0.3932], ["Ta", 0.3398, 0.6717, 0.7887], ["O", 0.3581, 0.2485, 0.7002], ["O", 0.4776, 0.283, 0.3203], ["O", 0.3423, 0.6282, 0.9585], ["Ta", 0.6823, 0.1722, 0.9645], ["La", 0.8828, 0.4751, 0.2737], ["Ta", 0.2159, 0.3375, 0.6583], ["O", 0.4024, 0.8253, 0.8545], ["O", 0.3053, 0.9114, 0.1792], ["Ta", 0.1199, 0.6474, 0.2908], ["La", 0.936, 0.8737, 0.4215], ["Ta", 0.9749, 0.2344, 0.0841], ["O", 0.0938, 0.4668, 0.3326], ["La", 0.2472, 0.2163, 0.9548], ["La", 0.4147, 0.61, 0.51], ["La", 0.7992, 0.8608, 0.8023], ["O", 0.9388, 0.5287, 0.8916], ["O", 0.0824, 0.1844, 0.6719], ["La", 0.5938, 0.3838, 0.7465], ["O", 0.0582, 0.0583, 0.1378], ["La", 0.9786, 0.8549, 0.0791], ["Ta", 0.5912, 0.4096, 0.3646], ["O", 0.8317, 0.2714, 0.6004], ["Ta", 0.067, 0.0192, 0.7525], ["La", 0.2618, 0.3692, 0.2496], ["La", 0.0138, 0.2385, 0.4676], ["La", 0.0868, 0.6286, 0.6047], ["O", 0.5077, 0.5366, 0.2846], ["O", 0.3862, 0.0084, 0.9937], ["O", 0.7367, 0.5743, 0.15], ["O", 0.8338, 0.1253, 0.0576], ["La", 0.1416, 0.5541, 0.9887], ["O", 0.8733, 0.0517, 0.7086], ["O", 0.182, 0.7914, 0.0164], ["Ta", 0.8052, 0.5551, 0.9942], ["O", 0.3265, 0.0511, 0.3628], ["O", 0.6242, 0.2098, 0.1157], ["O", 0.9723, 0.6558, 0.3994], ["O", 0.6064, 0.9663, 0.2304], ["La", 0.647, 0.7655, 0.2445], ["O", 0.7222, 0.8158, 0.4437], ["O", 0.1731, 0.3712, 0.8213], ["O", 0.7305, 0.3227, 0.3303], ["O", 0.954, 0.2476, 0.2546], ["O", 0.2528, 0.164, 0.1761], ["O", 0.2682, 0.4954, 0.61], ["O", 0.667, 0.9467, 0.6618], ["O", 0.1736, 0.6398, 0.7944], ["O", 0.8453, 0.8881, 0.2385], ["O", 0.5301, 0.2227, 0.8965], ["O", 0.2281, 0.2713, 0.4953], ["O", 0.8538, 0.0774, 0.4609], ["O", 0.8758, 0.387, 0.0688]]}, "run_times": ["r²SCAN and HSE06 on the channel in our DFT code, 2 runs (3 to 12 atoms): 8 to 30 s each on 16 vCPUs (AMD EPYC, Intel Xeon).", "melt, quench and vibrations of the glass with PET-MAD, 6 runs (93 atoms): 707 to 1,874 s each on 4 vCPUs (AMD EPYC, Intel Xeon).", "r²SCAN relaxation of the glass in our DFT code, 6 runs (93 atoms): 169 to 746 s each on 16 vCPUs (AMD EPYC, Intel Xeon).", "levels of the glass in our DFT code, once with HSE06 and twice with dielectric-dependent PBE0, 6 runs (93 atoms): 213 to 417 s each on 16 vCPUs (AMD EPYC, Intel Xeon).", "melt and quench of the film with PET-MAD, 16 runs (116 atoms): 1,809 to 2,712 s each on 4 vCPUs (AMD EPYC).", "relaxation of the sheet on the film with PET-MAD and D3, 16 runs (152 atoms): 348 to 884 s each on 4 vCPUs (AMD EPYC).", "r²SCAN+rVV10 relaxation of the stack in our DFT code, 16 runs (152 atoms): 69 to 183 s each on 16 vCPUs (AMD EPYC, Intel Xeon)."]}